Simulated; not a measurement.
{"formula": "C6H7ClN2O3", "space_group": "P2_1/c", "property": "refractive index and optical absorption", "method": {"name": "r²SCAN+rVV10 by independent particles, moved to HSE06's gap, without excitons, local fields, phonons or spin–orbit coupling", "program": "dft", "known_error": "In our tests on three crystals of molecules or rare-gas atoms the refractive index was 6 to 9% too high, partly because their relaxed cells are denser than the measured ones."}, "notes": ["Local fields, which are strong in a molecule or a molecular ion, would lower the index most along its bonds, and can halve the birefringence, though they hardly changed a carbonate's.", "The onsets rest on HSE06's gap, which is too narrow in such crystals, and leave out excitons, which lower a real edge and so take back much of that error, or reverse it. In our two tests, that gap lay 0.3 and 0.4 eV above the measured edge of absorption.", "Coordinates of k are in the reciprocal axes of the conventional cell.", "The remaining notes are on the crystal's structure and ground state.", "In a crystal of molecules, the gap in r²SCAN+rVV10 was typically 35 to 45% narrower than by G₀W₀ in our tests."], "structure": {"cell": {"a": 10.098, "b": 7.049, "c": 12.249, "beta": 120.66}, "sites": [["C", "4e", 0.1493, 0.0855, 0.005], ["C", "4e", 0.2034, 0.108, 0.1318], ["C", "4e", 0.2375, 0.7276, 0.5343], ["C", "4e", 0.2795, 0.5427, 0.7165], ["C", "4e", 0.294, 0.7145, 0.663], ["C", "4e", 0.3392, 0.1583, 0.3897], ["H", "4e", 0.0874, 0.1973, 0.936], ["H", "4e", 0.1229, 0.5865, 0.3599], ["H", "4e", 0.1824, 0.2419, 0.1638], ["H", "4e", 0.222, 0.2107, 0.3489], ["H", "4e", 0.2446, 0.6436, 0.9899], ["H", "4e", 0.393, 0.1379, 0.4914], ["H", "4e", 0.4079, 0.2456, 0.8686], ["O", "4e", 0.337, 0.5283, 0.8392], ["O", "4e", 0.3874, 0.4834, 0.1817], ["O", "4e", 0.4227, 0.6212, 0.3522], ["N", "4e", 0.1682, 0.5794, 0.4592], ["N", "4e", 0.3729, 0.6191, 0.238], ["Cl", "4e", 0.0309, 0.5117, 0.1819]], "relaxed_in": "r²SCAN+rVV10", "starting_structure": "a measured one from the Crystallography Open Database"}, "values": {"refractive_index_at_long_wavelengths": 1.79, "electronic_permittivity": 3.19, "refractive_index_at_589_nm": 1.84, "refractive_index_at_589_nm_by_polarisation": {"at 8° from a": 1.58, "along b": 1.88, "nearly perpendicular to the ab plane": 2.03}, "birefringence_at_long_wavelengths": 0.399, "birefringence_at_589_nm": 0.449, "abbe_number": 17, "onset_of_direct_absorption_at_1_per_μm_eV": 3.19, "onset_above_band_gap_eV": 0.05, "onset_of_direct_absorption_at_10_per_μm_eV": 4.32, "direct_absorption_at_589_nm_per_μm": 0, "efficiency_of_an_ideal_solar_cell_0.5_μm_thick_by_direct_absorption_percent": 2.7}, "ground_state": {"method": "r²SCAN+rVV10", "program": "dft", "energy_above_hull_meV_per_atom": 419, "magnetic_order": "none"}, "notes_on_the_results": {"notes": ["Every transition is moved up by 0.98 eV, which makes the least direct gap 3.17 eV, as in HSE06. The band gap in HSE06 is 3.14 eV, and without phonons nothing is absorbed between the two.", "The transition across r²SCAN+rVV10's least direct gap, at a point near k = (0.47, 0.33, −0.11), is forbidden or nearly so: its Kane energy 2|p|²/m is under 0.01 eV. The first transition at that point whose mean Kane energy is 1 eV or more lies 1.88 eV higher.", "The polarisations' onsets lie close together: their spread, from where one reaches 1 per μm to where all do, is 0.01 eV.", "Up to 10 eV, the mean ε₂, smoothed by 0.1 eV, has 7 peaks, of which the lowest in energy and the most prominent are 0.62 at 3.5 eV, 2.5 at 5.1 eV, 6.6 at 5.7 eV and 1.5 at 7.5 eV.", "Sunlight (AM1.5G) offers 1.2 mA/cm² above the band gap of 3.14 eV, of which a film 500 nm thick on a mirror, with no reflection at its front, absorbs 1.1. With only the radiative loss of a perfect absorber with that gap, a film's efficiency would be 2.7%.", "The remaining notes are on the crystal's structure and ground state.", "Its volume ends 7% smaller than in the measured structure from which it began. The calculation leaves out thermal and zero-point expansion."]}, "run_times": {"this_property": ["HSE06 single point with band energies (76 atoms, 18 k-points, bands at 7 k-points): 58 s on 32 vCPUs (Intel Xeon).", "r²SCAN+rVV10 single point with independent-particle optics (76 atoms, 24 k-points, 12-point k-mesh for the optics, 314 bands, k·p interpolation between the k-points): 67 s on 16 vCPUs (Intel Xeon).", "r²SCAN+rVV10 single point with independent-particle optics (76 atoms, 24 k-points, 1 k-point for the optics, 98 empty bands): 47 s on 16 vCPUs (Intel Xeon).", "Together these used 61 vCPU-minutes."]}}